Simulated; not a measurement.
{"formula": "NaAgHgCl4", "space_group": "Imma", "property": "spin–orbit splittings at the band edges", "method": {"name": "r²SCAN with spin–orbit coupling", "program": "dft", "known_error": "In our tests on 11 semiconductors with no atom heavier than tellurium, r²SCAN's split-off energies were typically 5% under the measured ones (in Carrier and Wei, arXiv:cond-mat/0403409), while its gaps are usually too narrow, and its spin splittings have had only one test against measurement (Sakano et al., arXiv:1205.3005)."}, "notes": ["The bands, and so the gap, were made self-consistent with spin–orbit coupling, with no atom moved.", "The crystal has an inversion, which with time reversal keeps every level twofold, so no band's spins are split.", "Coordinates of k are in the reciprocal axes of the conventional cell.", "The remaining notes are on the crystal's structure and ground state.", "r²SCAN+rVV10 puts Cu's and Ag's filled d levels too high, so such a compound's gap is typically 1 to 2 eV too narrow, and can close."], "caution": "The crystal's structure or ground state is in some doubt; see the notes after the results.", "structure": {"cell": {"a": 8.427, "b": 8.418, "c": 9.16}, "sites": [["Na", "4a", 0, 0, 0], ["Ag", "4c", 0.25, 0.25, 0.25], ["Hg", "4e", 0, 0.25, 0.6532], ["Cl", "8h", 0, 0.0381, 0.2961], ["Cl", "8i", 0.2094, 0.25, -0.035]], "relaxed_in": "r²SCAN+rVV10", "starting_structure": "a calculated one from the Alexandria database"}, "values": {"r²SCAN_gap_without_the_coupling_eV": 1.35, "r²SCAN_gap_with_the_coupling_eV": 1.33, "valence_top_at": "near k = (0.17, 0, 0)", "conduction_bottom_at": "Γ", "valence_spin_splitting_meV": 0, "valence_spin_splitting_coefficient_α_eV_Å": 0, "conduction_spin_splitting_meV": 0, "conduction_spin_splitting_coefficient_α_eV_Å": 0}, "ground_state": {"method": "r²SCAN+rVV10", "program": "dft", "energy_above_hull_meV_per_atom": 24, "magnetic_order": "none"}, "notes_on_the_results": {"notes": ["Without the coupling, neither edge is a threefold level that lies clear of the other bands, so no split-off energy is given.", "The remaining notes are on the crystal's structure and ground state.", "The crystal's relaxation moved far from the starting structure."]}, "run_times": {"this_property": ["r²SCAN single point, 2 runs (14 atoms): 15 s (3×3×3 k-mesh) and 24 s (5×5×5 k-mesh) on 4 vCPUs (Intel Xeon).", "r²SCAN single point with band energies (14 atoms, 3×3×3 k-mesh, bands at 55 k-points): 4 s on 16 vCPUs (AMD EPYC).", "r²SCAN single point with band energies, 2 runs (14 atoms, 3×3×3 k-mesh): 20 s (bands at 24 k-points) and 23 s (bands at 15 k-points) on 4 vCPUs (Intel Xeon).", "r²SCAN+SOC single point with band energies (14 atoms, 3×3×3 k-mesh, with a search for the band edges over many further k-points): 10 s on 16 vCPUs (Intel Xeon).", "Together these used 9.2 vCPU-minutes."]}}